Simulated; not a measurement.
{"material": "amorphous SiO₂ on Ga₂AsP", "family": "amorphous insulators on silicon, germanium and other cubic channels", "design": {"channel": "Ga2AsP", "host": "Si", "guest": null, "share": 0.5, "nitrogen": 0}, "what": "one periodic stack of amorphous SiO₂ and Ga₂AsP(001), with two interfaces", "formula": "Ga48As20O106P20Si47", "method": "A stack is periodic, with two abrupt interfaces on Ga₂AsP(001), and has no native oxide, interlayer, hydrogen or fixed charge. Both of the channel's faces end in Ga. The insulator has just enough extra anions to take the electrons of the faces' cut bonds. The channel is an unstrained, ordered cell of eight atoms, and not a random alloy. The insulator was melted and quenched between the faces by the learned potential PET-MAD, with every mass set to 25 u, under restraints that keep the channel whole, its back bonds free of anions, the anions apart and the film unpolarised. Then r²SCAN relaxed it for up to about eight steps at one k-point, with the channel's inner planes held, and lined up the two sides by the potentials at their atoms. The insulator's edges are medians over 6 cells of the glass alone, which PET-MAD quenched and r²SCAN relaxed. They are from PBE0 with 1/ε∞ of exact exchange, in one snapshot of PET-MAD's zero-point and 300 K vibrations. The channel's edges are HSE06's at r²SCAN's lattice, with the valence edge raised as spin–orbit coupling raises r²SCAN's. The code is our DFT code, but for the channel's lattice and spin–orbit shift and the glass's ε∞, which are VASP's.", "check_against_measurements": {"summary": "This method failed its check, against internal photoemission from one group on 12 channels and photoemission from seven groups on silicon. Between channels, a change in the insulator's conduction edge over the channel's valence edge was 0.68 eV off (root mean square), where 0.5 was allowed and predicting no change gives 0.70. A change of insulator was 0.69 eV off for electrons, against 0.64, and 0.87 for holes, against 0.92. Without silica, both were about twice as far off as predicting no change. Against internal photoemission, the conduction edges of insulators other than silica lay 0.5 eV too low on silicon, on average, and 0.5 eV too high on germanium. Barriers for holes were 0.7 eV too high on average, and Al₂O₃'s and HfO₂'s on silicon 0.9 to 2.3 eV too high. Nine of the alloy channels weren't compared, SiGe among them. The channel's gap, which the barrier for electrons subtracts, is unchecked, as are the density, the permittivity and the bonds.", "properties": {}}, "caveats": ["The potential feels no long-range field, and it sets where the ions near the interface end up, and so the interface's dipole. Melting eight pairs again in r²SCAN moved their mean barriers by up to 0.7 eV, and the standard errors leave that out.", "A stack has a gap if r²SCAN gives it over 0.3 eV at its one k-point. The others are averaged in, and the mean is unsound if they are the majority.", "By our own rule, a cell is partly crystallised if its cations' strongest Bragg peak is over half a perfect crystal's. Glassy ones have 0.15 to 0.4 of it, and some lie between.", "The hybrid's gaps of these glasses can miss those of real films by about 2 eV either way. Silica's is 9.9 eV against a measured 8.9 (Afanas'ev and Stesmans, 2000)."], "this_stack": {"electron_barrier_ev": 3.886, "hole_barrier_ev": 4.129, "r2scan_gap_at_one_k_point_ev": 1.041}, "mean_of_all_stacks": {"electron_barrier_ev": 3.766, "hole_barrier_ev": 4.249, "percent_with_a_gap": 90.0}, "partly_crystallised": false, "strongest_bragg_peak_of_the_cations": 0.239, "mean_atom_of_the_channel_faces": {"bonds_to_insulator_anions": 1.875, "bonds_to_insulator_cations": 0.0, "bonds_along_the_face": 0.0, "share_with_under_four_bonds": 0.125}, "largest_force_left_ev_angstrom": 0.063, "quench_ps": 13.8, "structure_from_learned_potential": {"lattice_angstrom": [[11.115, 0.0, 0.0], [0.0, 11.115, 0.0], [0.0, 0.0, 33.983]], "sites_fractional": [["Ga", 0.0263, 0.9964, 0.404], ["Ga", 0.2378, 0.2515, 0.4052], ["Ga", 0.0248, 0.5166, 0.4051], ["Ga", 0.2219, 0.7491, 0.4022], ["Ga", 0.5383, 0.0235, 0.4169], ["Ga", 0.731, 0.2446, 0.3949], ["Ga", 0.48, 0.4912, 0.4067], ["Ga", 0.7021, 0.7032, 0.4033], ["P", 0.125, 0.3778, 0.3652], ["As", 0.3775, 0.1161, 0.373], ["P", 0.1227, 0.8765, 0.3588], ["As", 0.3718, 0.6321, 0.3674], ["P", 0.6159, 0.3881, 0.3643], ["As", 0.8812, 0.1189, 0.3683], ["P", 0.6179, 0.8734, 0.3727], ["As", 0.8701, 0.622, 0.3682], ["Ga", 0.0048, 0.2487, 0.3263], ["Ga", 0.2504, 0.0055, 0.326], ["Ga", 0.9972, 0.7482, 0.3251], ["Ga", 0.2485, 0.5024, 0.326], ["Ga", 0.4979, 0.2444, 0.3281], ["Ga", 0.7446, 0.9955, 0.3279], ["Ga", 0.5031, 0.7509, 0.3268], ["Ga", 0.7444, 0.5033, 0.325], ["P", 0.125, 0.125, 0.2862], ["As", 0.375, 0.375, 0.2862], ["P", 0.125, 0.625, 0.2862], ["As", 0.375, 0.875, 0.2862], ["P", 0.625, 0.125, 0.2862], ["As", 0.875, 0.375, 0.2862], ["P", 0.625, 0.625, 0.2862], ["As", 0.875, 0.875, 0.2862], ["Ga", 0.0044, 0.0, 0.2453], ["Ga", 0.2456, 0.25, 0.2453], ["Ga", 0.0044, 0.5, 0.2453], ["Ga", 0.2456, 0.75, 0.2453], ["Ga", 0.5044, 0.0, 0.2453], ["Ga", 0.7456, 0.25, 0.2453], ["Ga", 0.5044, 0.5, 0.2453], ["Ga", 0.7456, 0.75, 0.2453], ["P", 0.125, 0.375, 0.2044], ["As", 0.375, 0.125, 0.2044], ["P", 0.125, 0.875, 0.2044], ["As", 0.375, 0.625, 0.2044], ["P", 0.625, 0.375, 0.2044], ["As", 0.875, 0.125, 0.2044], ["P", 0.625, 0.875, 0.2044], ["As", 0.875, 0.625, 0.2044], ["Ga", 0.0044, 0.25, 0.1635], ["Ga", 0.2456, 0.0, 0.1635], ["Ga", 0.0044, 0.75, 0.1635], ["Ga", 0.2456, 0.5, 0.1635], ["Ga", 0.5044, 0.25, 0.1635], ["Ga", 0.7456, 0.0, 0.1635], ["Ga", 0.5044, 0.75, 0.1635], ["Ga", 0.7456, 0.5, 0.1635], ["P", 0.125, 0.125, 0.1227], ["As", 0.375, 0.375, 0.1227], ["P", 0.125, 0.625, 0.1227], ["As", 0.375, 0.875, 0.1227], ["P", 0.625, 0.125, 0.1227], ["As", 0.875, 0.375, 0.1227], ["P", 0.625, 0.625, 0.1227], ["As", 0.875, 0.875, 0.1227], ["Ga", 0.0131, 0.9915, 0.0832], ["Ga", 0.2547, 0.2421, 0.0839], ["Ga", 0.0113, 0.4976, 0.0797], ["Ga", 0.2558, 0.7376, 0.0806], ["Ga", 0.5177, 0.9957, 0.0788], ["Ga", 0.7408, 0.2571, 0.0804], ["Ga", 0.5083, 0.4991, 0.0785], ["Ga", 0.7496, 0.7475, 0.0774], ["P", 0.1519, 0.3726, 0.0432], ["As", 0.3889, 0.1288, 0.0419], ["P", 0.1313, 0.8631, 0.0426], ["As", 0.3887, 0.6269, 0.0348], ["P", 0.6235, 0.3737, 0.0349], ["As", 0.8939, 0.1344, 0.0464], ["P", 0.6431, 0.8817, 0.0305], ["As", 0.8828, 0.6208, 0.0362], ["Ga", 0.0473, 0.2353, 0.0063], ["Ga", 0.2688, 0.9855, 0.0087], ["Ga", 0.9999, 0.7651, 0.9955], ["Ga", 0.289, 0.4637, 0.9959], ["Ga", 0.4852, 0.2529, 0.9896], ["Ga", 0.8073, 0.0097, 0.9976], ["Ga", 0.4859, 0.7791, 0.9893], ["Ga", 0.7448, 0.5071, 0.9919], ["O", 0.3598, 0.4068, 0.4344], ["O", 0.1193, 0.637, 0.4195], ["O", 0.8086, 0.1309, 0.9542], ["O", 0.7199, 0.7895, 0.8962], ["O", 0.4495, 0.19, 0.7515], ["Si", 0.8711, 0.224, 0.512], ["O", 0.0585, 0.1644, 0.5946], ["O", 0.1188, 0.0765, 0.6713], ["O", 0.6641, 0.1875, 0.669], ["O", 0.4254, 0.3491, 0.6952], ["O", 0.0011, 0.5737, 0.5084], ["O", 0.0068, 0.5169, 0.802], ["O", 0.8047, 0.4948, 0.7592], ["O", 0.7801, 0.5732, 0.4829], ["O", 0.4602, 0.1729, 0.8797], ["O", 0.1604, 0.603, 0.8907], ["O", 0.3685, 0.918, 0.6447], ["O", 0.8832, 0.7694, 0.7001], ["O", 0.2174, 0.523, 0.4878], ["Si", 0.4759, 0.4815, 0.6873], ["O", 0.9991, 0.1851, 0.4918], ["Si", 0.3716, 0.229, 0.7141], ["O", 0.8694, 0.2377, 0.6337], ["O", 0.9448, 0.4423, 0.4445], ["O", 0.0391, 0.7008, 0.9493], ["O", 0.8597, 0.2464, 0.8985], ["Si", 0.1575, 0.734, 0.6629], ["Si", 0.5934, 0.9436, 0.5725], ["Si", 0.9613, 0.1853, 0.7714], ["Si", 0.6702, 0.4806, 0.8576], ["O", 0.0033, 0.7126, 0.7628], ["O", 0.8856, 0.0127, 0.6063], ["O", 0.3676, 0.8939, 0.9758], ["O", 0.7874, 0.9904, 0.6771], ["O", 0.2611, 0.8623, 0.4392], ["Si", 0.8806, 0.4485, 0.7983], ["Si", 0.9499, 0.7568, 0.6587], ["Si", 0.5877, 0.1956, 0.7664], ["O", 0.6479, 0.3215, 0.7537], ["O", 0.8631, 0.3693, 0.5105], ["Si", 0.4372, 0.4953, 0.821], ["O", 0.6558, 0.5704, 0.894], ["O", 0.1634, 0.692, 0.8202], ["O", 0.3605, 0.7321, 0.7598], ["O", 0.0672, 0.8427, 0.6472], ["O", 0.0133, 0.9346, 0.7391], ["O", 0.7926, 0.374, 0.6934], ["O", 0.7638, 0.1596, 0.4863], ["O", 0.1806, 0.0241, 0.4898], ["O", 0.0402, 0.6385, 0.6617], ["O", 0.2807, 0.7174, 0.9451], ["Si", 0.4891, 0.0707, 0.9129], ["Si", 0.6706, 0.0621, 0.6946], ["O", 0.7269, 0.9309, 0.8307], ["O", 0.623, 0.5765, 0.5815], ["Si", 0.8455, 0.2891, 0.9453], ["O", 0.852, 0.092, 0.7824], ["O", 0.3856, 0.1311, 0.6784], ["O", 0.9771, 0.9243, 0.8143], ["O", 0.4225, 0.3543, 0.8323], ["O", 0.6948, 0.3805, 0.6226], ["O", 0.0227, 0.9083, 0.4486], ["O", 0.9196, 0.3094, 0.7908], ["O", 0.5286, 0.7389, 0.9387], ["O", 0.169, 0.9162, 0.9363], ["O", 0.4044, 0.6632, 0.569], ["Si", 0.2752, 0.7132, 0.5844], ["Si", 0.3297, 0.5936, 0.7482], ["O", 0.7504, 0.3902, 0.9529], ["Si", 0.5836, 0.4534, 0.6048], ["O", 0.3775, 0.368, 0.5129], ["O", 0.2307, 0.232, 0.7258], ["O", 0.8424, 0.7954, 0.6286], ["O", 0.4054, 0.5007, 0.7741], ["O", 0.557, 0.6396, 0.5097], ["O", 0.3883, 0.3648, 0.9696], ["O", 0.2059, 0.9047, 0.7771], ["O", 0.0234, 0.0879, 0.9183], ["Si", 0.1527, 0.8868, 0.4705], ["O", 0.5854, 0.1843, 0.8133], ["Si", 0.1538, 0.1508, 0.6307], ["Si", 0.6364, 0.5546, 0.4824], ["Si", 0.4184, 0.9902, 0.683], ["O", 0.5232, 0.135, 0.9539], ["O", 0.3814, 0.9751, 0.91], ["Si", 0.3026, 0.856, 0.9255], ["O", 0.6638, 0.0179, 0.5388], ["O", 0.264, 0.0927, 0.6054], ["O", 0.8586, 0.1868, 0.5567], ["Si", 0.2803, 0.8396, 0.7421], ["Si", 0.8364, 0.9555, 0.8008], ["O", 0.3558, 0.5882, 0.8452], ["O", 0.5971, 0.4168, 0.4904], ["Si", 0.0697, 0.0025, 0.9534], ["O", 0.6588, 0.0926, 0.7407], ["Si", 0.1159, 0.2031, 0.6981], ["O", 0.2102, 0.7756, 0.7047], ["O", 0.1164, 0.1318, 0.4238], ["O", 0.8403, 0.9919, 0.8887], ["O", 0.9933, 0.2128, 0.7241], ["Si", 0.7124, 0.428, 0.7298], ["O", 0.5925, 0.8057, 0.5584], ["O", 0.187, 0.5695, 0.7539], ["O", 0.3626, 0.9418, 0.723], ["O", 0.728, 0.6451, 0.9629], ["O", 0.2107, 0.2744, 0.4672], ["O", 0.0838, 0.115, 0.7855], ["Si", 0.517, 0.3373, 0.5226], ["Si", 0.6561, 0.6849, 0.9239], ["O", 0.1434, 0.7651, 0.4966], ["O", 0.6029, 0.1718, 0.4123], ["Si", 0.337, 0.968, 0.6013], ["Si", 0.7548, 0.2948, 0.656], ["Si", 0.9021, 0.4897, 0.4872], ["O", 0.1351, 0.0925, 0.9855], ["O", 0.1797, 0.6384, 0.5572], ["Si", 0.5435, 0.6719, 0.5569], ["O", 0.6083, 0.0019, 0.8956], ["O", 0.8023, 0.4724, 0.8373], ["Si", 0.0912, 0.6228, 0.7864], ["Si", 0.7951, 0.9341, 0.6329], ["O", 0.2697, 0.8588, 0.5773], ["O", 0.5796, 0.9999, 0.4676], ["O", 0.6021, 0.5907, 0.4348], ["O", 0.1751, 0.5097, 0.9618], ["O", 0.4902, 0.4899, 0.639], ["Si", 0.1367, 0.6265, 0.5121], ["Si", 0.9259, 0.8162, 0.7423], ["O", 0.1486, 0.2789, 0.6559], ["O", 0.5611, 0.9745, 0.683], ["Si", 0.2906, 0.4019, 0.4776], ["O", 0.973, 0.3076, 0.9652], ["O", 0.9501, 0.9286, 0.9731], ["O", 0.6288, 0.3446, 0.8687], ["Si", 0.8827, 0.1073, 0.9111], ["O", 0.579, 0.5288, 0.8234], ["Si", 0.0769, 0.969, 0.7817], ["Si", 0.2451, 0.6749, 0.8601], ["Si", 0.1629, 0.6318, 0.9379], ["O", 0.4588, 0.9969, 0.5763], ["O", 0.2535, 0.6874, 0.6304], ["Si", 0.9157, 0.1516, 0.5991], ["Si", 0.6357, 0.0932, 0.4996], ["Si", 0.1244, 0.1482, 0.4727], ["O", 0.2888, 0.8019, 0.878], ["O", 0.6647, 0.9481, 0.6129], ["O", 0.3748, 0.5751, 0.7025], ["O", 0.5413, 0.2007, 0.5098], ["O", 0.8071, 0.8604, 0.7654], ["O", 0.535, 0.3693, 0.568], ["Si", 0.7151, 0.9231, 0.8787], ["O", 0.6067, 0.5057, 0.7077], ["Si", 0.5234, 0.2621, 0.8497]]}, "structure_after_r2scan": {"lattice_angstrom": [[11.115, 0.0, 0.0], [0.0, 11.115, 0.0], [0.0, 0.0, 33.983]], "sites_fractional": [["Ga", 0.019, 0.9981, 0.4059], ["Ga", 0.2293, 0.2494, 0.4063], ["Ga", 0.0203, 0.5208, 0.4075], ["Ga", 0.2165, 0.7498, 0.4056], ["Ga", 0.5343, 0.0266, 0.4191], ["Ga", 0.7225, 0.2431, 0.398], ["Ga", 0.4751, 0.4925, 0.4078], ["Ga", 0.6976, 0.7047, 0.4041], ["P", 0.1214, 0.3809, 0.3669], ["As", 0.3745, 0.1184, 0.3746], ["P", 0.12, 0.8777, 0.3611], ["As", 0.3675, 0.6351, 0.3692], ["P", 0.6129, 0.3874, 0.3658], ["As", 0.8757, 0.1219, 0.3699], ["P", 0.6157, 0.8759, 0.3737], ["As", 0.8666, 0.6235, 0.369], ["Ga", 0.0036, 0.2488, 0.327], ["Ga", 0.249, 0.0043, 0.3267], ["Ga", 0.9973, 0.7487, 0.3256], ["Ga", 0.2477, 0.5026, 0.3267], ["Ga", 0.4967, 0.2442, 0.3283], ["Ga", 0.7443, 0.9957, 0.3281], ["Ga", 0.5018, 0.7502, 0.3274], ["Ga", 0.7427, 0.5015, 0.3256], ["P", 0.125, 0.125, 0.2862], ["As", 0.375, 0.375, 0.2862], ["P", 0.125, 0.625, 0.2862], ["As", 0.375, 0.875, 0.2862], ["P", 0.625, 0.125, 0.2862], ["As", 0.875, 0.375, 0.2862], ["P", 0.625, 0.625, 0.2862], ["As", 0.875, 0.875, 0.2862], ["Ga", 0.0044, 0.0, 0.2453], ["Ga", 0.2456, 0.25, 0.2453], ["Ga", 0.0044, 0.5, 0.2453], ["Ga", 0.2456, 0.75, 0.2453], ["Ga", 0.5044, 0.0, 0.2453], ["Ga", 0.7456, 0.25, 0.2453], ["Ga", 0.5044, 0.5, 0.2453], ["Ga", 0.7456, 0.75, 0.2453], ["P", 0.125, 0.375, 0.2044], ["As", 0.375, 0.125, 0.2044], ["P", 0.125, 0.875, 0.2044], ["As", 0.375, 0.625, 0.2044], ["P", 0.625, 0.375, 0.2044], ["As", 0.875, 0.125, 0.2044], ["P", 0.625, 0.875, 0.2044], ["As", 0.875, 0.625, 0.2044], ["Ga", 0.0044, 0.25, 0.1635], ["Ga", 0.2456, 0.0, 0.1635], ["Ga", 0.0044, 0.75, 0.1635], ["Ga", 0.2456, 0.5, 0.1635], ["Ga", 0.5044, 0.25, 0.1635], ["Ga", 0.7456, 0.0, 0.1635], ["Ga", 0.5044, 0.75, 0.1635], ["Ga", 0.7456, 0.5, 0.1635], ["P", 0.125, 0.125, 0.1227], ["As", 0.375, 0.375, 0.1227], ["P", 0.125, 0.625, 0.1227], ["As", 0.375, 0.875, 0.1227], ["P", 0.625, 0.125, 0.1227], ["As", 0.875, 0.375, 0.1227], ["P", 0.625, 0.625, 0.1227], ["As", 0.875, 0.875, 0.1227], ["Ga", 0.0111, 0.9929, 0.0839], ["Ga", 0.2535, 0.2419, 0.0843], ["Ga", 0.0096, 0.4978, 0.0804], ["Ga", 0.2547, 0.7371, 0.0813], ["Ga", 0.5171, 0.995, 0.0792], ["Ga", 0.74, 0.2561, 0.0811], ["Ga", 0.5076, 0.4986, 0.0793], ["Ga", 0.748, 0.7457, 0.0779], ["P", 0.1465, 0.3713, 0.0447], ["As", 0.3843, 0.1253, 0.0429], ["P", 0.1264, 0.8607, 0.0447], ["As", 0.3855, 0.6251, 0.0364], ["P", 0.6189, 0.3687, 0.037], ["As", 0.8896, 0.1332, 0.0476], ["P", 0.6384, 0.8782, 0.0318], ["As", 0.878, 0.6163, 0.0374], ["Ga", 0.0412, 0.234, 0.0076], ["Ga", 0.2619, 0.982, 0.0105], ["Ga", 0.9947, 0.7626, 0.9988], ["Ga", 0.2838, 0.4629, 0.999], ["Ga", 0.4802, 0.2468, 0.9911], ["Ga", 0.7994, 0.0058, 0.0004], ["Ga", 0.4793, 0.7761, 0.9912], ["Ga", 0.7369, 0.5006, 0.9943], ["O", 0.3565, 0.4142, 0.4375], ["O", 0.115, 0.6385, 0.4249], ["O", 0.7996, 0.1265, 0.9569], ["O", 0.7115, 0.7813, 0.8991], ["O", 0.4318, 0.1857, 0.7536], ["Si", 0.863, 0.2284, 0.5133], ["O", 0.0452, 0.1645, 0.5966], ["O", 0.1061, 0.075, 0.6727], ["O", 0.647, 0.1865, 0.669], ["O", 0.4104, 0.3451, 0.6976], ["O", 0.991, 0.5769, 0.5109], ["O", 0.99, 0.508, 0.8036], ["O", 0.7862, 0.4902, 0.7611], ["O", 0.7719, 0.5772, 0.4857], ["O", 0.4495, 0.1641, 0.8813], ["O", 0.1462, 0.5951, 0.8937], ["O", 0.3546, 0.9168, 0.6451], ["O", 0.8666, 0.7608, 0.7005], ["O", 0.209, 0.5249, 0.491], ["Si", 0.4606, 0.4764, 0.6877], ["O", 0.9932, 0.1886, 0.4952], ["Si", 0.3549, 0.225, 0.7158], ["O", 0.8562, 0.2355, 0.6358], ["O", 0.9378, 0.4459, 0.4465], ["O", 0.0301, 0.695, 0.9531], ["O", 0.8491, 0.2411, 0.9009], ["Si", 0.1412, 0.7318, 0.6628], ["Si", 0.5813, 0.9474, 0.5728], ["Si", 0.9438, 0.1779, 0.7719], ["Si", 0.6559, 0.4726, 0.8596], ["O", 0.9868, 0.7044, 0.764], ["O", 0.872, 0.0141, 0.6074], ["O", 0.3591, 0.8871, 0.9793], ["O", 0.7725, 0.9887, 0.6781], ["O", 0.2542, 0.8646, 0.4427], ["Si", 0.8633, 0.4405, 0.7992], ["Si", 0.9335, 0.7551, 0.6587], ["Si", 0.5712, 0.1924, 0.7672], ["O", 0.6285, 0.3217, 0.757], ["O", 0.855, 0.3736, 0.5126], ["Si", 0.4208, 0.4894, 0.8229], ["O", 0.6486, 0.5588, 0.8974], ["O", 0.1429, 0.6822, 0.8223], ["O", 0.3411, 0.7253, 0.7617], ["O", 0.0508, 0.8434, 0.6498], ["O", 0.9946, 0.9265, 0.7399], ["O", 0.7768, 0.3645, 0.6964], ["O", 0.7572, 0.1616, 0.4882], ["O", 0.1716, 0.0276, 0.4929], ["O", 0.0239, 0.6369, 0.661], ["O", 0.2702, 0.7118, 0.9476], ["Si", 0.4785, 0.0618, 0.9141], ["Si", 0.6551, 0.0613, 0.6945], ["O", 0.7172, 0.9238, 0.8333], ["O", 0.6105, 0.5827, 0.5849], ["Si", 0.8337, 0.2835, 0.9475], ["O", 0.8357, 0.0835, 0.7838], ["O", 0.3689, 0.1264, 0.6808], ["O", 0.9631, 0.9165, 0.8154], ["O", 0.4074, 0.3483, 0.8348], ["O", 0.6836, 0.3864, 0.6255], ["O", 0.0141, 0.9127, 0.4513], ["O", 0.9005, 0.3005, 0.7923], ["O", 0.5209, 0.7292, 0.9415], ["O", 0.1594, 0.911, 0.9404], ["O", 0.3947, 0.669, 0.5711], ["Si", 0.2632, 0.7157, 0.5849], ["Si", 0.314, 0.5868, 0.7492], ["O", 0.7343, 0.3793, 0.9567], ["Si", 0.5728, 0.4557, 0.6056], ["O", 0.3696, 0.3725, 0.5153], ["O", 0.2141, 0.2292, 0.728], ["O", 0.8257, 0.7963, 0.6295], ["O", 0.3904, 0.4969, 0.7763], ["O", 0.548, 0.6388, 0.5116], ["O", 0.3876, 0.3661, 0.9743], ["O", 0.189, 0.8973, 0.7776], ["O", 0.0122, 0.0838, 0.9215], ["Si", 0.1442, 0.8907, 0.4728], ["O", 0.5703, 0.1772, 0.8143], ["Si", 0.1404, 0.1508, 0.6321], ["Si", 0.6288, 0.5574, 0.4832], ["Si", 0.403, 0.9857, 0.6839], ["O", 0.5102, 0.1256, 0.9557], ["O", 0.3714, 0.9647, 0.9126], ["Si", 0.2889, 0.8478, 0.9265], ["O", 0.6541, 0.0243, 0.5408], ["O", 0.2525, 0.0942, 0.6076], ["O", 0.846, 0.1936, 0.5585], ["Si", 0.2632, 0.8321, 0.7423], ["Si", 0.8226, 0.9464, 0.8015], ["O", 0.3381, 0.5796, 0.848], ["O", 0.5902, 0.4194, 0.4912], ["Si", 0.0603, 0.9992, 0.9562], ["O", 0.6454, 0.0941, 0.7408], ["Si", 0.1009, 0.2011, 0.6993], ["O", 0.1917, 0.7658, 0.7059], ["O", 0.109, 0.1345, 0.4265], ["O", 0.8288, 0.9833, 0.8928], ["O", 0.9779, 0.2083, 0.7253], ["Si", 0.6949, 0.4231, 0.7312], ["O", 0.5835, 0.8087, 0.5597], ["O", 0.172, 0.5597, 0.756], ["O", 0.3472, 0.9332, 0.7235], ["O", 0.72, 0.639, 0.9659], ["O", 0.2046, 0.2775, 0.4698], ["O", 0.0659, 0.1077, 0.7867], ["Si", 0.5094, 0.3403, 0.5229], ["Si", 0.6483, 0.6758, 0.9261], ["O", 0.1336, 0.7701, 0.4998], ["O", 0.5986, 0.1764, 0.4206], ["Si", 0.3241, 0.9693, 0.6017], ["Si", 0.7404, 0.2933, 0.6569], ["Si", 0.8936, 0.4933, 0.4887], ["O", 0.1261, 0.0892, 0.9885], ["O", 0.1682, 0.6391, 0.5589], ["Si", 0.5334, 0.6753, 0.5581], ["O", 0.5981, 0.991, 0.8987], ["O", 0.787, 0.4636, 0.8388], ["Si", 0.0739, 0.6137, 0.7872], ["Si", 0.7799, 0.9356, 0.6332], ["O", 0.2541, 0.8613, 0.5786], ["O", 0.5719, 0.9978, 0.4703], ["O", 0.5969, 0.5953, 0.4362], ["O", 0.1662, 0.5063, 0.9661], ["O", 0.475, 0.4841, 0.6398], ["Si", 0.1265, 0.6296, 0.5133], ["Si", 0.9091, 0.8068, 0.7427], ["O", 0.134, 0.2782, 0.6579], ["O", 0.5456, 0.9715, 0.6855], ["Si", 0.2837, 0.4057, 0.4794], ["O", 0.9584, 0.3079, 0.9688], ["O", 0.9431, 0.9262, 0.9775], ["O", 0.6135, 0.3367, 0.8709], ["Si", 0.8716, 0.1019, 0.9132], ["O", 0.5613, 0.5254, 0.8274], ["Si", 0.0602, 0.9619, 0.7818], ["Si", 0.2264, 0.6661, 0.8614], ["Si", 0.1522, 0.6254, 0.9405], ["O", 0.4461, 0.9985, 0.5775], ["O", 0.241, 0.6899, 0.6312], ["Si", 0.9021, 0.1531, 0.5999], ["Si", 0.628, 0.0961, 0.5004], ["Si", 0.1173, 0.1521, 0.475], ["O", 0.2695, 0.7935, 0.8799], ["O", 0.6485, 0.9524, 0.6143], ["O", 0.36, 0.5691, 0.7039], ["O", 0.5333, 0.2029, 0.5113], ["O", 0.7918, 0.849, 0.7672], ["O", 0.5307, 0.3713, 0.5686], ["Si", 0.7053, 0.9142, 0.8808], ["O", 0.5904, 0.5011, 0.7089], ["Si", 0.5094, 0.2547, 0.8506]]}, "definitions": "The barrier for holes is the channel's valence edge less the insulator's, and that for electrons is the insulator's conduction edge less the channel's. By our own rule, the glass's valence edge passes over one filled level for every 20 anions, which in oxides usually puts it 0.2 to 0.7 eV under the highest, and with nitrogen can put it further. Its conduction edge passes over up to as many empty levels that are spread over fewer than ten atoms.", "run_times": ["r²SCAN and HSE06 on the channel's crystal in our DFT code (8 atoms): 49 s on 16 vCPUs (AMD EPYC).", "melt, quench and vibrations of the glass with PET-MAD, 6 runs (117 atoms): 2,438 to 2,602 s each on 4 vCPUs (AMD EPYC).", "r²SCAN relaxation of the glass in our DFT code, 6 runs (117 atoms): 114 to 294 s each on 16 vCPUs (AMD EPYC, Intel Xeon).", "levels of the glass in our DFT code, once with HSE06 and twice with dielectric-dependent PBE0, 6 runs (117 atoms): 205 to 374 s each on 16 vCPUs (AMD EPYC, Intel Xeon).", "melt and quench of the insulator on the channel with PET-MAD, 10 runs (241 atoms): 637 to 1,787 s each on 16 vCPUs (AMD EPYC, Intel Xeon).", "r²SCAN relaxation of the stack in our DFT code, 10 runs (241 atoms): 164 to 292 s each on 16 vCPUs (AMD EPYC, Intel Xeon)."]}